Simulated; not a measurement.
{"formula": "BaCu2Al5", "space_group": "Immm", "property": "orbital make-up of the electronic states", "method": {"name": "r²SCAN, with Löwdin's projections of the states", "program": "our DFT code", "known_error": "In our tests on 61 crystals, our DFT code and VASP agreed within 0.05 eV on a centre and 1 point on a share nine times in ten, but another choice of orbitals often changes a share by 10 to 60% of itself, and typically moves a centre by 0.1 eV, or by 0.3 for an early metal's d and 0.7 for a metal's p."}, "notes": ["Our DFT code projects the states on free atoms' orbitals, made orthogonal by Löwdin's method, and our own script averages over energy, so counts and shares are approximate.", "A shell's centre is the mean energy of the middle 80% of its filled states, over all its element's atoms, and its marks are the means around their 10% and 90% points. Its count includes its share of the bonds, so a formally empty shell has one too.", "Energies are from the Fermi level, and states are counted down to −12 eV, or −17 for Ba 5p and Al 3p. A shell may have gaps between its marks, so its centre is a mean and needn't be a level. Weight in a distant band can pull a mark far out, and the centre too.", "Densities of states are of both spins, and are converged to about 5%, except beside narrow peaks and in dips. Those at the Fermi level are averaged over about 0.1 eV, so beside a steep edge they take in its tail.", "The rest of the states lies in shells that aren't named, such as most elements' outer s, or in no orbital, as between the atoms. Most metals' empty p shells aren't projected on, so their neighbours' counts and shares take in part of that weight.", "The empty d shell of Ba is projected on for the shares, and not for the counts.", "The d shell of Ba is wide enough to take in part of the neighbours' states, so its weight at the Fermi level can be too high.", "These states are calculated without spin–orbit coupling, which would split Ba 5p."], "values": {"filled_shells": {"Ba 5p": {"electrons_per_atom": 5.9, "centre_eV": -13.38, "lower_mark_eV": -13.6, "upper_mark_eV": -11.6}, "Cu 3d": {"electrons_per_atom": 9.7, "centre_eV": -4.09, "lower_mark_eV": -4.8, "upper_mark_eV": -3.1}, "Al 3p": {"electrons_per_atom": 2.4, "centre_eV": -3.39, "lower_mark_eV": -7.8, "upper_mark_eV": -0.8}}, "states_at_the_fermi_level_per_eV_per_atom": 0.24, "mean_states_per_eV_per_atom_in_ranges_from_the_fermi_level": {"−1.5 to 0 eV": 0.35, "−0.3 to 0 eV": 0.26, "0 to 0.3 eV": 0.25, "0 to 1.5 eV": 0.28}, "shares_at_the_fermi_level_percent": {"Al 3p": 57, "Ba 5d": 18, "Cu 3d": 7, "the rest": 19}, "states_at_the_fermi_level_per_eV_per_atom_of_its_element": {"Ba 5d": 0.35, "Cu 3d": 0.065, "Al 3p": 0.22}}, "structure": {"cell": {"a": 4.109, "b": 7.247, "c": 10.049}, "sites": [["Ba", "2a", 0, 0, 0], ["Cu", "4j", 0.5, 0, 0.2649], ["Al", "2d", 0.5, 0, 0.5], ["Al", "8l", 0, 0.1846, 0.3416]], "relaxed_in": "r²SCAN", "starting_structure": "a calculated one from the Alexandria database"}, "ground_state": {"method": "r²SCAN", "program": "our DFT code", "energy_above_hull_meV_per_atom": 0, "magnetic_order": "none"}, "notes_on_the_results": {"notes": ["Within 1.5 eV of the Fermi level the density of states, per eV and atom and averaged over about 0.1 eV, is highest (0.63) at the lower end of that range. Within 1.5 eV of the Fermi level it is lowest (0.17) at +0.85 eV."]}, "run_times": {"this_property": ["Our DFT code, r²SCAN single point with density of states, 2 runs (8 atoms, 10×10×10 k-mesh, 18×18×18 k-mesh for the density of states): 34 to 36 s each on 16 vCPUs (AMD EPYC).", "Of these, the runs added for the analysis of the shells (methods run: r²SCAN) used 9.6 vCPU-minutes.", "Of these, the runs added for the analysis of the Fermi level (methods run: r²SCAN) used 9.1 vCPU-minutes.", "A calculation may also rest on runs that weren't added for it."]}}